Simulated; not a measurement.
{"formula": "Ta5Nb6Sb", "space_group": "Immm", "property": "relaxed structure and formation energy", "method": {"name": "r²SCAN", "program": "dft", "known_error": "On alloys and other crystals with few anions or none in our tests, it missed measured formation enthalpies by 0.05 eV per atom and volumes by 1.5% on average. Its competing phases and elements may have used any of our builds. Put on one zero, their energies agreed within 0.13 meV per atom in nine of ten, but about one magnetic run in fifty ended in another state."}, "notes": ["A learned potential took the relaxation's first steps, and DFT finished it. No distortion of lower symmetry was looked for, except any that an order of spins or orbitals brings, so the crystal may be unstable against one.", "The values with spin–orbit coupling rest on a further run, with no atom moved. All the others leave it out.", "The hull is built from a list of measured and predicted phases of these elements, in the same method. Most of those were relaxed by a learned potential and then loosely by DFT, which in a few left the potential's cell as it was.", "In our tests the cohesive energies of 22 transition metals missed by 0.4 eV per atom on average, and a compound carries its elements' errors in proportion.", "The states at the Fermi level are averaged over about 0.1 eV.", "A label such as Ta1 counts that element's sites, in the structure's order.", "The formation energy is relative to bcc Ta, bcc Nb and rhombohedral Sb.", "Our list of phases has no other structure of this formula, so none was compared."], "structure": {"cell": {"a": 4.671, "b": 6.665, "c": 14.062}, "sites": [["Ta", "2a", 0, 0, 0], ["Ta", "4i", 0, 0, 0.3376], ["Ta", "4j", 0.5, 0, 0.1686], ["Nb", "4h", 0, 0.2647, 0.5], ["Nb", "8l", 0, 0.2445, 0.1696], ["Sb", "2d", 0.5, 0, 0.5]], "relaxed_in": "r²SCAN", "before_relaxation": {"source": "a calculated one from the Alexandria database", "space_group": "Immm", "cell": {"a": 4.684, "b": 6.708, "c": 14.083}, "sites": [["Ta", "2a", 0, 0, 0], ["Ta", "4i", 0, 0, 0.337], ["Ta", "4j", 0.5, 0, 0.1686], ["Nb", "4h", 0, 0.2643, 0.5], ["Nb", "8l", 0, 0.2447, 0.1696], ["Sb", "2d", 0.5, 0, 0.5]]}}, "values": {"formation_energy_eV_per_atom": -0.051, "energy_above_hull_meV_per_atom": 86, "cohesive_energy_eV_per_atom": 6.79, "band_gap_eV": 0.0, "states_at_fermi_level_per_eV_per_atom": 1.15, "unenhanced_sommerfeld_coefficient_mJ_per_K2_per_mol_of_atoms": 2.71, "density_g_per_cm3": 12.02, "volume_Å3_per_atom": 18.24, "magnetic_order": "none", "formation_energy_with_spin_orbit_eV_per_atom": -0.053, "band_gap_with_spin_orbit_eV": 0.0, "states_at_fermi_level_with_spin_orbit_per_eV_per_atom": 1.15, "dimensions_of_bonding": 3, "is_polar": false, "nearest_neighbours_Å": {"Ta–Nb": 2.81, "Nb–Sb": 2.93}, "neighbours": {"Ta1": "8 Nb (4 at 2.81 and 4 at 2.89 Å), 4 Ta at 3.33 Å and 2 Sb at 3.33 Å", "Ta2": "8 Nb (2 at 2.87 and 6 at 2.89 Å), 2 Sb at 3.27 Å and 4 Ta at 3.33 Å", "Ta3": "8 Nb (4 at 2.84 and 4 at 2.85 Å) and 6 Ta at 3.33 Å", "Nb1": "6 Ta (2 at 2.81, 2 at 2.84 and 2 at 2.89 Å), 2 Sb at 2.93 Å and 6 Nb (1 at 3.14, 4 at 3.34 and 1 at 3.53 Å)", "Nb2": "7 Ta at 2.84 to 2.89 Å, 1 Sb at 2.93 Å and 6 Nb at 3.25 to 3.41 Å", "Sb": "8 Nb at 2.93 Å and 6 Ta (4 at 3.27 and 2 at 3.33 Å)"}, "lowest_mixture_of_other_formulas": [{"formula": "TaNb6Sb", "space_group": "Pm-3", "share_of_atoms": 0.667, "formation_energy_eV_per_atom": -0.2, "structure_is_by_analogy": true}, {"formula": "Ta", "space_group": "P-42_1m", "share_of_atoms": 0.333, "formation_energy_eV_per_atom": -0.01, "lies_below_the_elements_reference": true, "structure_is_from": "the Materials Project"}], "energy_above_that_mixture_meV_per_atom": 86}, "notes_on_the_results": {"notes": ["No lower state came from starting with parallel or opposed spins."]}, "run_times": {"relaxation_and_ground_state": ["The learned potential PET-MAD, first guess at the structure, which DFT may not use (12 atoms): 11 s on 4 vCPUs (Intel Xeon).", "r²SCAN single point, 17 runs (12 atoms): from 12 s (144 k-points, light settings) to 58 s (144 k-points, spin-polarised, light settings) on 4 vCPUs (Intel Xeon), summing to 9.2 min.", "r²SCAN single point, 3 runs: from 6 s (12 atoms, 432 k-points) to 29 s (24 atoms, 72 k-points, spin-polarised, light settings) on 16 vCPUs, summing to 51 s.", "r²SCAN relaxation (12 atoms, 200 k-points, 5 steps): 19 s on 16 vCPUs (Intel Xeon).", "r²SCAN single point with band energies (12 atoms, 192 k-points, bands at 175 k-points): 10 s on 16 vCPUs (AMD EPYC).", "r²SCAN single point with density of states (12 atoms, 72 k-points, 576-point k-mesh for the density of states): 13 s on 16 vCPUs (AMD EPYC).", "r²SCAN+SOC single point with density of states (12 atoms, 72 k-points, 576-point k-mesh for the density of states): 45 s on 16 vCPUs (Intel Xeon).", "Together these used 74 vCPU-minutes."]}}